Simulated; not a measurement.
{"material": "amorphous SiO₂/largely crystalline HfO₂ with an oxide layer of 75% P and 25% Al", "family": "dipole layers between amorphous silica and largely crystalline hafnia", "design": {"dopant": "P", "codopant": "Al", "share": 25}, "added_cations_1e14_per_cm2": {"Al": 1.81, "P": 5.44}, "method": "Learned potentials made this structure. NEP89 quenched the two films, and PET-MAD relaxed them, and then, with every mass set to 25 u, melted the middle of the stack at 5000 K, held it at 3200 K for 4.5 ps, cooled it to 1400 K in 9 ps and then to 100 K, and relaxed it. r²SCAN at 500 eV (PAW, Γ point, dipole correction) then relaxed it for up to 12 steps, towards 0.12 eV/Å. Atoms tagged 0 stayed where the potentials put them, and those tagged 2 moved as one body. The undoped stacks' and crystalline oxides' values were calculated beforehand in the DFT code, with the same PAW files. A threshold shift is the vacuum step of a blank, which is the same stack with a layer of HfO₂, less this stack's. In trials with P alone, no chain of bonds joined the silica to the hafnia in 3 of 16 cells. The shift of such a cell is that of two separate faces with the oxide between them, and not of a bonded gate stack.", "check_against_measurements": "This method missed its check: for six elements, differences between mean shifts were 0.32 V off, where 0.25 was allowed and predicting no change gives 0.44. That supports a large change's direction, and not its size. The other quantities are unchecked. Measured with Al alone, in other stacks: +40 mV for each 10¹⁴/cm² (Suarez-Segovia et al., IEEE Electron Device Letters), and +0.12 V for 0.56 nm of its oxide (Zheng et al., IEEE Transactions on Electron Devices, 2022). No measured shift was compared for P.", "limits": "There is no silicon channel, gate metal or fixed charge, and the layer was put at the interface by hand. The potentials have no explicit long-range electrostatics. PET-MAD's energies favour large dipoles more than r²SCAN's do, so it probably exaggerates differences between layers. The slab's free faces can set its gap. The melt's height is fixed by an assumed volume for each oxide, which the added thickness mostly repeats.", "note": "This is one small glass. Its step scatters from glass to glass by 0.6 to 1.2 V, depending on the layer, so only the mean of many is a prediction. A state's shares are as the DFT code divides it among the atoms, and another division would give other shares.", "zero_of_the_shifts": "The blank only adds HfO₂ to HfO₂, which should shift nothing, yet its vacuum step lies 0.26 ± 0.05 V from that of the stack with no layer, for an unknown cause. So the zero of these shifts is unsure by about that much, and those from the blank were mostly more negative than the measured ones.", "threshold_shift_of_all_cells_V": {"mean": -0.291, "standard_error": 0.093, "cells": 126, "mean_from_the_stack_with_no_layer": -0.027}, "r2SCAN": {"vacuum_step_hafnia_less_silica_eV": -3.225, "slab_gap_eV": 3.02, "highest_filled_state_shares": {"O": 0.96, "Si": 0.03, "Hf": 0.0, "Al": 0.01, "P": 0.0}, "lowest_empty_state_shares": {"O": 0.38, "Si": 0.0, "Hf": 0.61, "Al": 0.0, "P": 0.0}, "threshold_shift_V": 1.599, "largest_force_left_eV_per_angstrom": 0.085, "dopants": {"Al": {"effective_coordination_number": 3.91, "oxygen_bond_angstrom": 1.752, "share_of_its_oxygens_on_Si": 0.25, "share_of_its_oxygens_on_Hf": 0.12}, "P": {"effective_coordination_number": 3.91, "oxygen_bond_angstrom": 1.533, "share_of_its_oxygens_on_Si": 0.0, "share_of_its_oxygens_on_Hf": 0.68}}, "Si_O_Si_bridges": 47, "oxygens_on_one_Si": 2, "O_O_bonds": 0}, "structure_from_the_learned_potentials": {"cell_angstrom": [10.5, 10.5, 30.0], "elements": "O Si O O O O O O O O O O O Si Si Si O O Si Si O O O O Si Si O Si Si O Si O Si O O O O Si O Si Si O O O Si O O O O O Si O O O O O O O Si O Si O Si O O Si Si Si Si O O O O Hf O O O Hf O O O Hf O O Hf O O Hf Hf O O Hf O O O O Hf O O O O Hf Hf O Hf O Hf Hf O Hf O O O Hf O O Hf O O Hf O O O Hf Hf O Hf O O O O Hf Hf O O Hf O O O O O Hf O O Al P O O O P P O O O Al O O O O P O P O P O O O O O O", "tags": "10011000111011110011001000001110011011000111110101101001111000011100110012112122211122112221111112212122222121121222112122112111221221122111222111111111111111111111111111", "positions_angstrom": [[6.107, 9.099, 13.195], [8.002, 7.991, 6.093], [7.133, 3.147, 7.464], [7.897, 6.55, 9.478], [1.065, 5.344, 10.473], [8.863, 3.274, 5.556], [6.727, 7.056, 5.706], [1.797, 2.548, 8.543], [0.114, 7.342, 11.83], [4.398, 5.628, 12.574], [3.1, 6.807, 10.791], [3.029, 1.208, 6.629], [9.716, 9.891, 12.19], [5.779, 10.245, 12.154], [9.743, 3.244, 11.841], [3.188, 6.717, 12.414], [7.755, 9.486, 5.431], [6.931, 1.698, 5.207], [4.832, 4.611, 11.364], [3.088, 9.648, 12.058], [6.109, 5.636, 7.839], [7.339, 0.576, 7.567], [10.208, 3.242, 10.294], [2.779, 5.827, 8.444], [5.842, 5.8, 6.252], [6.678, 1.872, 8.334], [9.803, 2.257, 8.012], [6.895, 0.259, 6.009], [4.662, 9.126, 9.615], [1.886, 5.93, 12.983], [0.615, 5.824, 11.97], [10.271, 7.116, 8.224], [10.006, 3.238, 6.693], [1.7, 10.402, 12.297], [5.526, 3.251, 11.855], [5.298, 10.439, 6.011], [5.901, 5.358, 10.436], [6.849, 2.389, 11.476], [10.113, 4.796, 7.139], [2.876, 5.554, 6.845], [8.895, 7.682, 8.882], [7.008, 2.099, 9.882], [8.145, 3.186, 11.98], [5.8, 9.862, 10.538], [9.376, 8.381, 11.69], [10.432, 1.912, 12.49], [8.03, 8.326, 7.677], [3.502, 4.259, 10.486], [1.516, 6.285, 6.26], [4.244, 0.189, 12.487], [0.309, 0.502, 11.758], [4.183, 9.732, 8.176], [6.771, 1.01, 12.295], [0.881, 2.665, 6.044], [4.234, 6.1, 6.121], [9.183, 8.671, 10.094], [3.249, 8.248, 12.913], [3.299, 9.287, 10.487], [2.583, 5.51, 9.981], [3.01, 3.944, 6.651], [10.464, 6.344, 6.8], [6.355, 4.455, 5.437], [4.367, 0.51, 7.214], [10.149, 4.656, 12.526], [0.427, 0.803, 10.134], [6.302, 6.368, 9.263], [2.219, 2.569, 6.963], [7.271, 3.165, 5.851], [0.346, 2.182, 9.263], [5.348, 7.681, 9.301], [9.401, 7.14, 5.794], [5.075, 1.674, 8.117], [6.545, 2.677, 18.917], [9.265, 10.06, 24.365], [3.552, 10.014, 20.798], [1.978, 6.595, 19.127], [5.765, 8.596, 22.972], [9.13, 5.154, 20.922], [2.265, 0.819, 22.785], [2.266, 3.345, 22.973], [7.516, 0.853, 24.741], [6.175, 7.189, 18.865], [3.551, 4.269, 17.065], [7.851, 8.205, 15.356], [7.514, 7.478, 23.262], [4.014, 6.104, 24.733], [0.557, 2.016, 21.162], [2.882, 6.233, 17.261], [2.266, 10.062, 24.366], [4.016, 8.912, 24.793], [9.263, 0.814, 22.782], [5.544, 10.273, 20.828], [7.514, 1.056, 20.777], [4.397, 6.712, 18.353], [0.551, 4.715, 21.002], [7.599, 3.926, 21.256], [7.416, 0.806, 18.633], [4.016, 0.854, 24.737], [2.266, 8.594, 22.974], [3.549, 7.281, 21.173], [5.766, 6.07, 22.78], [2.376, 5.532, 20.774], [4.015, 2.229, 23.266], [9.265, 3.34, 22.977], [5.765, 4.813, 24.362], [7.512, 3.664, 24.792], [4.014, 7.48, 23.263], [7.015, 4.028, 17.45], [7.514, 8.912, 24.788], [2.271, 8.485, 20.238], [4.288, 2.027, 21.095], [0.517, 3.661, 24.792], [5.646, 0.198, 18.942], [5.766, 10.063, 24.365], [9.267, 8.591, 22.974], [0.513, 6.102, 24.742], [9.659, 0.578, 20.771], [4.017, 4.536, 20.452], [9.269, 6.063, 22.781], [2.387, 1.211, 20.505], [2.26, 6.068, 22.783], [4.016, 3.663, 24.791], [7.839, 10.085, 17.024], [9.593, 7.969, 19.474], [0.515, 7.474, 23.267], [0.855, 5.33, 16.965], [5.748, 3.609, 20.515], [10.142, 3.631, 18.433], [0.516, 8.911, 24.793], [7.515, 6.105, 24.733], [6.011, 8.452, 20.341], [2.265, 4.812, 24.365], [7.514, 2.226, 23.267], [6.611, 5.152, 19.072], [4.025, 6.508, 15.461], [0.516, 2.226, 23.266], [5.765, 3.346, 22.971], [2.357, 1.647, 18.621], [4.656, 4.216, 14.793], [8.652, 9.667, 19.693], [5.768, 0.82, 22.784], [9.265, 4.811, 24.365], [0.513, 0.851, 24.737], [8.238, 6.959, 20.646], [2.078, 1.456, 16.92], [10.069, 5.068, 17.657], [8.39, 2.339, 17.12], [0.399, 2.089, 16.63], [3.256, 2.194, 15.783], [7.466, 8.624, 16.761], [5.26, 5.712, 15.139], [6.005, 8.342, 17.109], [1.975, 7.838, 16.388], [9.763, 5.9, 18.912], [7.094, 7.834, 13.772], [0.501, 7.592, 21.039], [0.925, 10.103, 20.486], [9.711, 1.28, 18.791], [6.11, 5.453, 16.395], [4.234, 3.328, 16.075], [5.583, 2.803, 16.546], [9.835, 2.291, 17.659], [0.327, 8.773, 18.01], [1.666, 9.03, 17.273], [2.738, 9.15, 18.376], [8.143, 7.696, 17.866], [8.216, 7.672, 12.499], [8.822, 4.935, 16.808], [1.695, 10.312, 16.449], [6.212, 6.304, 14.131]]}, "structure_after_r2SCAN": {"cell_angstrom": [10.5, 10.5, 30.0], "elements": "O Si O O O O O O O O O O O Si Si Si O O Si Si O O O O Si Si O Si Si O Si O Si O O O O Si O Si Si O O O Si O O O O O Si O O O O O O O Si O Si O Si O O Si Si Si Si O O O O Hf O O O Hf O O O Hf O O Hf O O Hf Hf O O Hf O O O O Hf O O O O Hf Hf O Hf O Hf Hf O Hf O O O Hf O O Hf O O Hf O O O Hf Hf O Hf O O O O Hf Hf O O Hf O O O O O Hf O O Al P O O O P P O O O Al O O O O P O P O P O O O O O O", "tags": "10011000111011110011001000001110011011000111110101101001111000011100110012112122211122112221111112212122222121121222112122112111221221122111222111111111111111111111111111", "positions_angstrom": [[6.26, 9.202, 13.258], [8.002, 7.991, 6.093], [7.133, 3.147, 7.464], [7.906, 6.564, 9.495], [1.126, 5.392, 10.493], [8.863, 3.274, 5.556], [6.727, 7.056, 5.706], [1.797, 2.548, 8.543], [0.242, 7.416, 11.826], [4.493, 5.68, 12.628], [3.188, 6.826, 10.804], [3.029, 1.208, 6.629], [9.811, 9.946, 12.177], [5.864, 10.284, 12.164], [9.802, 3.312, 11.825], [3.277, 6.757, 12.425], [7.755, 9.486, 5.431], [6.931, 1.698, 5.207], [4.882, 4.651, 11.399], [3.157, 9.697, 12.077], [6.109, 5.636, 7.839], [7.339, 0.576, 7.567], [10.257, 3.301, 10.278], [2.779, 5.827, 8.444], [5.842, 5.8, 6.252], [6.678, 1.872, 8.334], [9.803, 2.257, 8.012], [6.895, 0.259, 6.009], [4.694, 9.144, 9.617], [1.966, 5.981, 12.997], [0.692, 5.881, 11.983], [10.271, 7.116, 8.224], [10.006, 3.238, 6.693], [1.788, 10.493, 12.316], [5.586, 3.292, 11.887], [5.298, 10.439, 6.011], [5.921, 5.384, 10.436], [6.902, 2.441, 11.466], [10.113, 4.796, 7.139], [2.876, 5.554, 6.845], [8.895, 7.682, 8.882], [7.019, 2.127, 9.878], [8.202, 3.247, 11.957], [5.841, 9.857, 10.561], [9.5, 8.443, 11.652], [10.496, 1.985, 12.487], [8.03, 8.326, 7.677], [3.54, 4.291, 10.542], [1.516, 6.285, 6.26], [4.331, 0.21, 12.519], [0.39, 0.572, 11.764], [4.183, 9.732, 8.176], [6.846, 1.058, 12.279], [0.881, 2.665, 6.044], [4.234, 6.1, 6.121], [9.239, 8.691, 10.07], [3.321, 8.291, 12.927], [3.343, 9.326, 10.51], [2.64, 5.537, 9.992], [3.01, 3.944, 6.651], [10.464, 6.344, 6.8], [6.355, 4.455, 5.437], [4.367, 0.51, 7.214], [10.224, 4.71, 12.542], [0.459, 0.847, 10.145], [6.313, 6.382, 9.253], [2.219, 2.569, 6.963], [7.271, 3.165, 5.851], [0.352, 2.208, 9.253], [5.368, 7.701, 9.289], [9.401, 7.14, 5.794], [5.075, 1.674, 8.117], [7.172, 2.874, 18.945], [9.936, 10.174, 24.404], [4.152, 10.153, 20.802], [2.539, 6.742, 19.179], [6.435, 8.711, 23.011], [9.794, 5.357, 20.949], [2.936, 0.934, 22.824], [2.936, 3.459, 23.013], [8.186, 0.968, 24.78], [6.64, 7.372, 18.874], [3.97, 4.428, 17.093], [8.172, 8.384, 15.364], [8.185, 7.592, 23.301], [4.684, 6.218, 24.772], [1.215, 2.196, 21.207], [3.347, 6.409, 17.27], [2.936, 10.176, 24.406], [4.687, 9.026, 24.832], [9.934, 0.928, 22.822], [6.127, 10.463, 20.861], [8.151, 1.334, 20.844], [4.891, 6.857, 18.352], [1.199, 4.884, 21.035], [8.264, 4.156, 21.284], [8.023, 1.007, 18.652], [4.686, 0.968, 24.776], [2.936, 8.709, 23.014], [4.144, 7.434, 21.194], [6.436, 6.185, 22.819], [3.031, 5.677, 20.794], [4.686, 2.343, 23.305], [9.936, 3.454, 23.016], [6.436, 4.927, 24.401], [8.183, 3.778, 24.831], [4.684, 7.594, 23.303], [7.523, 4.236, 17.457], [8.185, 9.026, 24.828], [2.836, 8.632, 20.257], [4.944, 2.136, 21.137], [1.187, 3.775, 24.831], [6.264, 0.41, 18.996], [6.437, 10.177, 24.404], [9.937, 8.705, 23.013], [1.183, 6.216, 24.781], [10.285, 0.824, 20.784], [4.67, 4.67, 20.523], [9.939, 6.178, 22.82], [3.019, 1.358, 20.53], [2.93, 6.182, 22.822], [4.686, 3.777, 24.831], [8.342, 10.286, 17.025], [10.08, 8.187, 19.549], [1.185, 7.589, 23.306], [1.327, 5.576, 16.98], [6.422, 3.774, 20.564], [10.624, 3.886, 18.455], [1.186, 9.025, 24.832], [8.185, 6.219, 24.772], [6.548, 8.634, 20.352], [2.935, 4.926, 24.404], [8.184, 2.341, 23.306], [7.149, 5.346, 19.088], [4.451, 6.646, 15.497], [1.186, 2.34, 23.305], [6.436, 3.46, 23.01], [2.937, 1.834, 18.666], [5.113, 4.345, 14.845], [9.212, 9.924, 19.723], [6.438, 0.934, 22.824], [9.936, 4.926, 24.405], [1.184, 0.966, 24.776], [8.83, 7.177, 20.807], [2.598, 1.639, 16.971], [10.551, 5.32, 17.683], [8.951, 2.557, 17.108], [0.978, 2.383, 16.663], [3.778, 2.322, 15.825], [7.909, 8.836, 16.786], [5.677, 5.846, 15.152], [6.457, 8.598, 17.197], [2.464, 8.049, 16.429], [10.286, 6.145, 18.953], [7.334, 8.003, 13.796], [1.088, 7.767, 21.088], [1.517, 10.288, 20.525], [10.309, 1.52, 18.795], [6.581, 5.637, 16.39], [4.704, 3.487, 16.137], [6.048, 3.007, 16.663], [10.383, 2.537, 17.662], [0.884, 8.924, 18.143], [2.179, 9.22, 17.341], [3.293, 9.339, 18.401], [8.622, 7.928, 17.898], [8.356, 7.737, 12.477], [9.299, 5.208, 16.847], [2.114, 10.516, 16.555], [6.545, 6.413, 14.075]]}, "run_times": ["melt and quench of 2 cells with the learned potential PET-MAD, 64 runs (170 atoms): 2,314 to 6,516 s each on 4 vCPUs (AMD EPYC, Intel Xeon).", "r²SCAN relaxation, 128 runs (170 atoms): 113 to 1,440 s each on 16 vCPUs (AMD EPYC, Intel Xeon).", "HSE06 single point, 3 runs (170 atoms): 576 to 967 s each on 16 vCPUs (AMD EPYC, Intel Xeon)."]}